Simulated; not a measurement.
{"formula": "ZnFeSiO4·H2O", "space_group": "Cc", "property": "magnetic ground state among collinear orders", "method": {"name": "r²SCAN+U (U = 2.5 eV on Fe)", "program": "dft", "known_error": "On oxides and halides with a U in our tests, it told rightly whether a magnet has a net moment or is an antiferromagnet in 158 of 184, missed measured ordered moments by 0.3 μB on average, and gave an order to 10 of 11 that really have none. Its competing phases and elements may have used any of our builds. Put on one zero, their energies agreed within 0.13 meV per atom in nine of ten, but about one magnetic run in fifty ended in another state."}, "notes": ["The moments are spins alone, and a site's is that within a sphere whose radius is about 0.4 of its atom's shortest bond.", "A label such as O2 counts that element's sites, in the structure's order.", "In our tests on oxides, the gap in r²SCAN with a U missed measured ones by 0.5 eV on average, and was about as often too wide as too narrow."], "caution": "Some of these results are doubtful; see the notes after them.", "values": {"magnetic_order": "antiferromagnetic", "kind_of_order_is_decided_in_this_method": true, "net_moment_μB_per_formula_unit": 0.0, "site_moments_μB": {"Fe": [3.44, -3.44], "O2": [0.03, -0.03], "O5": [0.05, -0.05]}, "list_of_orders": [{"order": "the ground state's order (spins opposed in none of the Fe–Fe pairs at 3.24 Å, all at 5.00 Å and half at 6.58 Å)", "energy_meV_per_magnetic_atom": -0.6}, {"order": "spins opposed in none of the Fe–Fe pairs at 3.24 Å, none at 5.00 Å and all at 6.58 Å", "energy_meV_per_magnetic_atom": 0.0}, {"order": "parallel spins", "energy_meV_per_magnetic_atom": 0}, {"order": "spins opposed in half of the Fe–Fe pairs at 3.24 Å, none at 5.00 Å and half at 6.58 Å", "energy_meV_per_magnetic_atom": 0.8}, {"order": "spins opposed in all of the Fe–Fe pairs at 3.24 Å, all at 5.00 Å and half at 6.58 Å", "energy_meV_per_magnetic_atom": 1.9}]}, "structure": {"cell": {"a": 5.001, "b": 15.533, "c": 5.168, "beta": 105.56}, "sites": [["Zn", "4a", 0, 0.2484, 0], ["Fe", "4a", 0.1633, 0.4373, 0.377], ["H", "4a", 0.2024, 0.0154, 0.1106], ["H", "4a", 0.3892, 0.0837, 0.3006], ["Si", "4a", 0.5, 0.363, 0.987], ["O", "4a", 0.3416, 0.1403, 0.5655], ["O", "4a", 0.3845, 0.3543, 0.6587], ["O", "4a", 0.3926, 0.0398, 0.1609], ["O", "4a", 0.3898, 0.279, 0.1195], ["O", "4a", 0.3967, 0.4522, 0.0912]], "relaxed_in": "r²SCAN+U (U = 2.5 eV on Fe)", "starting_structure": "a calculated one from the Open Quantum Materials Database"}, "ground_state": {"method": "r²SCAN+U", "program": "dft", "energy_above_hull_meV_per_atom": 17}, "notes_on_the_results": {"notes": ["By their coarse meshes of k-points, the list's energies can be several meV off.", "Spins are parallel out to 3.24 Å, and opposed in all of the Fe–Fe pairs at 5.00 Å and in none at 5.17 Å. The spins form alternating (110) layers, 4.6 Å apart.", "This is the lowest state found from 11 collinear starts. The list's distances and energies, per Fe, are from rougher runs with fewer k-points, on the structure relaxed from parallel spins. With the full k-points, and relaxed only where that promised a gain, this state lies 0.6 meV per Fe below parallel spins. Relaxing this order promised next to no gain, so its structure is the one to which the parallel start relaxed. The list leaves out further states, from +1.2 up.", "The electrons with a U may settle in several states, and this is the lowest that a search found in this cell."]}}